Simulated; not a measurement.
{"material": "amorphous SiO₂/largely crystalline HfO₂ with an oxide layer of 75% Dy and 25% Sn", "family": "dipole layers between amorphous silica and largely crystalline hafnia", "design": {"dopant": "Dy", "codopant": "Sn", "share": 25}, "added_cations_1e14_per_cm2": {"Dy": 5.44, "Sn": 1.81}, "method": "Learned potentials made this structure. NEP89 quenched the two films, and PET-MAD relaxed them, and then, with every mass set to 25 u, melted the middle of the stack at 5000 K, held it at 3200 K for 4.5 ps, cooled it to 1400 K in 9 ps and then to 100 K, and relaxed it. r²SCAN in our DFT code at 500 eV (PAW, Γ point, dipole correction) then relaxed it for up to 12 steps, towards 0.12 eV/Å. Atoms tagged 0 stayed where the potentials put them, and those tagged 2 moved as one body. The undoped stacks' and crystalline oxides' values were calculated beforehand in our DFT code, with the same PAW files. A threshold shift is the vacuum step of a blank, which is the same stack with a layer of HfO₂, less this stack's. The learned potential is poor for open 4f shells, so it melted Y in place of Dy, and only the DFT relaxation tells the two apart. There Dy is trivalent, with its 4f electrons held in the core, so their levels are left out of the gap.", "check_against_measurements": "This method missed its check: for six elements, differences between mean shifts were 0.32 V off, where 0.25 was allowed and predicting no change gives 0.44. That supports a large change's direction, and not its size. The other quantities are unchecked. Measured with Dy alone, in other stacks: about −0.25 V from a 1 nm cap, of which an unknown share reached the interface (Van Elshocht et al., Journal of Vacuum Science and Technology B 27, 209, 2009). No measured shift was compared for Sn.", "limits": "There is no silicon channel, gate metal or fixed charge, and the layer was put at the interface by hand. The potentials have no explicit long-range electrostatics. PET-MAD's energies favour large dipoles more than r²SCAN's do, so it probably exaggerates differences between layers. The slab's free faces can set its gap. The melt's height is fixed by an assumed volume for each oxide, which the added thickness mostly repeats.", "note": "This is one small glass. Its step scatters from glass to glass by 0.6 to 1.2 V, depending on the layer, so only the mean of many is a prediction. A state's shares are as our DFT code divides it among the atoms, and another division would give other shares.", "caution": "Some of these results are doubtful; see the notes after them.", "zero_of_the_shifts": "The blank only adds HfO₂ to HfO₂, which should shift nothing, yet its vacuum step lies 0.26 ± 0.05 V from that of the stack with no layer, for an unknown cause. So the zero of these shifts is unsure by about that much, and those from the blank were mostly more negative than the measured ones. This layer's mean shift is negative from the blank and positive from the stack with no layer, so the calculation doesn't show which way it moves a threshold.", "threshold_shift_of_all_cells_V": {"mean": -0.245, "standard_error": 0.073, "cells": 123, "mean_from_the_stack_with_no_layer": 0.01}, "r2SCAN": {"vacuum_step_hafnia_less_silica_eV": -0.638, "slab_gap_eV": 3.715, "highest_filled_state_shares": {"O": 0.96, "Si": 0.0, "Hf": 0.04, "Dy": 0.0, "Sn": 0.0}, "lowest_empty_state_shares": {"O": 0.59, "Si": 0.06, "Hf": 0.13, "Dy": 0.06, "Sn": 0.16}, "threshold_shift_V": -0.731, "largest_force_left_eV_per_angstrom": 0.078, "dopants": {"Dy": {"effective_coordination_number": 5.26, "oxygen_bond_angstrom": 2.274, "share_of_its_oxygens_on_Si": 0.54, "share_of_its_oxygens_on_Hf": 0.42}, "Sn": {"effective_coordination_number": 5.33, "oxygen_bond_angstrom": 2.037, "share_of_its_oxygens_on_Si": 0.6, "share_of_its_oxygens_on_Hf": 0.3}}, "Si_O_Si_bridges": 40, "oxygens_on_one_Si": 16, "O_O_bonds": 0}, "structure_from_the_learned_potentials": {"cell_angstrom": [10.5, 10.5, 29.0], "elements": "O O Si O O O O Si Si O O Si O O O Si O O Si Si Si O O Si O O O Si O O Si Si O O O O O Si Si O O O Si Si O O Si O O Si O O O O O O O O O Si O Si Si O O O O Si Si O O Si Hf O O O Hf Hf O O O Hf O Hf O Hf Hf O O Hf Hf O O O O Hf O O O O Hf Hf O Hf Hf O O O O O O O O O Hf Hf Hf Hf O O O O O Hf O O Hf O O O O Hf O O O Hf Hf O O O Hf O O O O Dy O O O O Sn O O Dy Dy O O Sn O Dy O O Dy Dy O", "tags": "100010111010110001101101111100110011101101010001000101011110010100001000112212121111212222222122211212122112112211121222122111111112122211221221111111111111111111111", "positions_angstrom": [[9.409, 5.199, 11.948], [0.514, 7.755, 7.918], [7.578, 5.099, 5.957], [5.448, 2.96, 7.311], [0.356, 4.672, 14.351], [6.96, 9.418, 5.739], [1.607, 8.066, 11.49], [8.699, 5.741, 10.592], [2.9, 0.376, 9.526], [1.35, 4.02, 5.372], [3.715, 1.67, 12.697], [0.034, 3.964, 6.357], [1.55, 0.953, 10.277], [1.458, 2.671, 12.312], [3.249, 5.728, 5.602], [6.077, 6.374, 8.21], [7.47, 6.648, 5.383], [9.659, 6.081, 9.376], [0.862, 1.222, 11.739], [3.808, 7.034, 6.367], [6.536, 3.328, 10.376], [9.762, 1.706, 11.806], [5.039, 7.69, 5.538], [1.826, 8.956, 12.859], [4.18, 1.347, 15.975], [1.386, 7.956, 14.061], [7.373, 1.923, 9.987], [5.4, 6.816, 11.218], [6.71, 7.757, 7.643], [0.316, 5.029, 7.548], [7.874, 0.597, 9.154], [4.566, 10.465, 16.731], [4.504, 6.445, 7.741], [2.979, 3.756, 7.444], [8.66, 3.288, 13.905], [3.932, 10.4, 10.69], [7.657, 4.521, 10.202], [4.164, 3.02, 8.268], [4.945, 7.392, 16.032], [6.22, 7.092, 15.048], [4.05, 3.232, 5.12], [1.725, 6.084, 9.702], [5.555, 2.891, 5.704], [4.214, 0.205, 12.308], [9.461, 0.794, 8.551], [3.743, 1.508, 8.676], [9.966, 0.881, 7.021], [7.847, 9.761, 10.072], [0.534, 10.145, 6.708], [2.902, 4.169, 5.852], [2.411, 9.718, 8.448], [6.085, 8.247, 11.665], [6.595, 4.036, 5.192], [6.091, 6.409, 9.797], [0.008, 2.388, 6.744], [0.984, 10.364, 12.649], [8.163, 9.511, 12.6], [3.869, 7.042, 10.825], [5.76, 0.144, 12.814], [0.559, 6.25, 8.559], [9.084, 4.483, 5.791], [7.642, 8.717, 11.308], [1.488, 8.949, 7.362], [5.044, 3.581, 9.633], [8.576, 0.774, 6.211], [6.12, 1.372, 5.529], [6.996, 5.216, 7.492], [7.029, 0.372, 6.465], [2.338, 6.658, 11.134], [2.605, 8.134, 6.476], [6.599, 0.377, 8.09], [6.583, 7.89, 6.019], [9.172, 0.411, 16.187], [0.073, 8.885, 19.758], [6.432, 5.571, 23.872], [1.513, 0.323, 22.066], [1.742, 5.526, 18.144], [2.624, 9.07, 22.348], [6.02, 3.981, 18.112], [9.29, 3.822, 21.868], [0.916, 6.45, 16.342], [9.676, 3.712, 15.894], [8.058, 9.199, 20.219], [6.741, 5.767, 18.501], [3.99, 2.073, 23.837], [9.55, 7.393, 16.375], [0.037, 0.32, 23.453], [4.043, 0.324, 21.872], [9.238, 2.073, 23.828], [2.627, 2.073, 22.357], [7.874, 5.57, 22.344], [9.237, 5.576, 23.824], [6.433, 9.066, 23.873], [2.87, 4.137, 14.819], [1.181, 2.071, 23.88], [5.288, 0.318, 23.457], [4.04, 3.82, 21.873], [5.291, 1.626, 19.534], [8.643, 8.878, 15.432], [6.759, 3.819, 22.066], [1.501, 9.191, 18.358], [5.287, 7.318, 23.451], [2.822, 5.438, 20.059], [5.288, 3.819, 23.458], [7.876, 2.07, 22.35], [1.035, 0.591, 18.97], [8.622, 5.519, 15.816], [1.51, 3.821, 22.067], [7.93, 5.776, 20.127], [2.771, 9.094, 20.24], [9.287, 7.32, 21.861], [6.76, 0.32, 22.063], [0.684, 3.967, 17.191], [7.605, 0.719, 14.892], [6.797, 0.193, 19.302], [0.035, 3.821, 23.456], [4.164, 7.528, 19.664], [2.624, 5.573, 22.351], [1.179, 5.574, 23.874], [9.291, 0.325, 21.866], [8.306, 7.226, 17.953], [4.038, 7.318, 21.867], [6.432, 2.067, 23.877], [3.683, 0.466, 19.823], [8.068, 1.554, 20.162], [4.821, 9.093, 15.857], [9.731, 0.274, 19.821], [3.192, 3.92, 17.954], [0.177, 1.712, 15.683], [3.618, 6.684, 15.544], [5.259, 9.309, 19.667], [0.035, 7.32, 23.448], [8.622, 0.115, 18.108], [1.506, 7.321, 22.056], [3.99, 9.069, 23.823], [7.874, 9.07, 22.343], [4.242, 3.852, 19.649], [2.914, 2.245, 20.246], [6.758, 7.32, 22.055], [1.182, 9.068, 23.873], [9.255, 7.31, 19.784], [9.239, 9.072, 23.818], [3.988, 5.574, 23.828], [8.367, 2.46, 16.712], [6.04, 0.309, 17.355], [4.155, 3.715, 13.046], [5.35, 7.103, 17.62], [5.818, 3.753, 14.676], [5.291, 5.795, 19.853], [2.365, 5.625, 12.428], [1.956, 6.019, 14.566], [0.155, 9.142, 16.924], [5.605, 5.708, 12.375], [6.218, 2.512, 16.408], [2.272, 2.666, 16.264], [6.285, 3.082, 11.959], [3.354, 10.258, 17.82], [10.29, 3.641, 12.736], [3.378, 9.471, 13.046], [7.659, 1.427, 12.757], [0.176, 6.186, 19.074], [2.682, 7.439, 18.274], [7.156, 5.179, 13.969], [6.754, 9.194, 14.277], [8.274, 7.236, 11.104]]}, "structure_after_r2SCAN": {"cell_angstrom": [10.5, 10.5, 29.0], "elements": "O O Si O O O O Si Si O O Si O O O Si O O Si Si Si O O Si O O O Si O O Si Si O O O O O Si Si O O O Si Si O O Si O O Si O O O O O O O O O Si O Si Si O O O O Si Si O O Si Hf O O O Hf Hf O O O Hf O Hf O Hf Hf O O Hf Hf O O O O Hf O O O O Hf Hf O Hf Hf O O O O O O O O O Hf Hf Hf Hf O O O O O Hf O O Hf O O O O Hf O O O Hf Hf O O O Hf O O O O Dy O O O O Sn O O Dy Dy O O Sn O Dy O O Dy Dy O", "tags": "100010111010110001101101111100110011101101010001000101011110010100001000112212121111212222222122211212122112112211121222122111111112122211221221111111111111111111111", "positions_angstrom": [[9.483, 5.169, 11.809], [0.514, 7.755, 7.918], [7.578, 5.099, 5.957], [5.448, 2.96, 7.311], [0.227, 4.654, 14.218], [6.96, 9.418, 5.739], [1.569, 8.099, 11.351], [8.698, 5.726, 10.526], [2.897, 0.371, 9.496], [1.35, 4.02, 5.372], [3.646, 1.662, 12.492], [0.034, 3.964, 6.357], [1.549, 0.961, 10.216], [1.405, 2.674, 12.232], [3.249, 5.728, 5.602], [6.077, 6.374, 8.21], [7.47, 6.648, 5.383], [9.617, 6.127, 9.3], [0.835, 1.22, 11.661], [3.808, 7.034, 6.367], [6.526, 3.325, 10.347], [9.729, 1.678, 11.692], [5.039, 7.69, 5.538], [1.77, 8.958, 12.746], [4.047, 1.32, 15.683], [1.299, 7.933, 13.9], [7.349, 1.887, 9.995], [5.348, 6.82, 11.173], [6.71, 7.757, 7.643], [0.316, 5.029, 7.548], [7.877, 0.58, 9.141], [4.404, 10.423, 16.419], [4.504, 6.445, 7.741], [2.979, 3.756, 7.444], [8.546, 3.249, 13.746], [3.935, 10.319, 10.599], [7.659, 4.497, 10.138], [4.164, 3.02, 8.268], [4.807, 7.37, 15.768], [6.103, 7.047, 14.829], [4.05, 3.232, 5.12], [1.73, 6.048, 9.656], [5.555, 2.891, 5.704], [4.164, 0.188, 12.198], [9.461, 0.794, 8.551], [3.743, 1.508, 8.676], [9.966, 0.881, 7.021], [7.85, 9.689, 9.969], [0.534, 10.145, 6.708], [2.902, 4.169, 5.852], [2.411, 9.718, 8.448], [6.088, 8.217, 11.646], [6.595, 4.036, 5.192], [6.095, 6.395, 9.789], [0.008, 2.388, 6.744], [0.935, 10.367, 12.567], [8.141, 9.543, 12.482], [3.844, 7.106, 10.732], [5.704, 0.145, 12.684], [0.559, 6.25, 8.559], [9.084, 4.483, 5.791], [7.642, 8.687, 11.235], [1.488, 8.949, 7.362], [5.032, 3.59, 9.619], [8.576, 0.774, 6.211], [6.12, 1.372, 5.529], [6.996, 5.216, 7.492], [7.029, 0.372, 6.465], [2.323, 6.693, 11.051], [2.605, 8.134, 6.476], [6.599, 0.377, 8.09], [6.583, 7.89, 6.019], [9.092, 0.338, 15.931], [-0.098, 8.939, 19.457], [6.252, 5.602, 23.528], [1.332, 0.354, 21.722], [1.582, 5.511, 17.898], [2.444, 9.101, 22.004], [5.883, 3.984, 17.843], [9.109, 3.852, 21.524], [0.782, 6.416, 16.103], [9.533, 3.66, 15.748], [7.88, 9.221, 19.899], [6.588, 5.776, 18.196], [3.809, 2.104, 23.492], [9.408, 7.344, 16.123], [-0.143, 0.35, 23.109], [3.862, 0.354, 21.528], [9.058, 2.103, 23.484], [2.446, 2.103, 22.013], [7.693, 5.601, 22.0], [9.056, 5.606, 23.48], [6.253, 9.097, 23.529], [2.729, 4.087, 14.633], [1.0, 2.102, 23.536], [5.108, 0.348, 23.113], [3.86, 3.851, 21.529], [5.106, 1.651, 19.125], [8.528, 8.801, 15.148], [6.579, 3.849, 21.721], [1.343, 9.161, 18.063], [5.107, 7.348, 23.107], [2.649, 5.454, 19.75], [5.107, 3.85, 23.114], [7.695, 2.1, 22.006], [0.886, 0.606, 18.589], [8.449, 5.451, 15.66], [1.33, 3.852, 21.723], [7.773, 5.804, 19.805], [2.595, 9.12, 19.902], [9.107, 7.35, 21.517], [6.58, 0.35, 21.719], [0.537, 3.909, 17.028], [7.503, 0.671, 14.708], [6.635, 0.188, 18.99], [-0.145, 3.851, 23.112], [4.015, 7.545, 19.342], [2.443, 5.603, 22.006], [0.999, 5.604, 23.53], [9.111, 0.355, 21.522], [8.107, 7.289, 17.653], [3.858, 7.349, 21.522], [6.252, 2.098, 23.533], [3.501, 0.49, 19.481], [7.89, 1.578, 19.814], [4.647, 9.05, 15.544], [9.592, 0.331, 19.491], [3.071, 3.928, 17.649], [0.042, 1.707, 15.412], [3.51, 6.609, 15.295], [5.083, 9.334, 19.373], [-0.146, 7.351, 23.104], [8.472, 0.07, 17.815], [1.326, 7.352, 21.712], [3.81, 9.099, 23.479], [7.693, 9.1, 21.998], [4.117, 3.849, 19.324], [2.743, 2.267, 19.909], [6.577, 7.351, 21.711], [1.001, 9.098, 23.529], [9.06, 7.377, 19.464], [9.059, 9.102, 23.474], [3.808, 5.604, 23.484], [8.235, 2.403, 16.523], [5.885, 0.221, 17.042], [4.044, 3.707, 12.918], [5.192, 7.137, 17.359], [5.673, 3.72, 14.533], [5.129, 5.799, 19.539], [2.333, 5.645, 12.313], [1.835, 5.98, 14.377], [-0.005, 9.121, 16.625], [5.473, 5.674, 12.284], [6.078, 2.455, 16.232], [2.13, 2.613, 16.051], [6.269, 3.115, 11.922], [3.181, 10.228, 17.491], [10.208, 3.575, 12.644], [3.319, 9.468, 12.948], [7.598, 1.396, 12.629], [-0.008, 6.29, 18.716], [2.53, 7.433, 17.966], [7.03, 5.102, 13.818], [6.641, 9.151, 14.085], [8.258, 7.196, 11.094]]}, "notes_on_the_results": {"known_limit": "Where our DFT code holds a lanthanide's 4f shell in the core, it uses pslibrary's PAW files with an added f projector. That projector was set by agreement with VASP, so a repeat in VASP isn't wholly independent. "}, "run_times": ["melt and quench of 2 cells with the learned potential PET-MAD, 64 runs (165 atoms): 2,145 to 5,283 s each on 4 vCPUs (AMD EPYC, Intel Xeon).", "r²SCAN relaxation in our DFT code, 126 runs (165 atoms): 118 to 1,327 s each on 16 vCPUs (AMD EPYC, Intel Xeon).", "HSE06 single point in our DFT code, 4 runs (165 atoms): 868 to 1,175 s each on 16 vCPUs (AMD EPYC, Intel Xeon)."]}